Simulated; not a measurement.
{"series": "Ions by the loss of CO from MCp(CO)(PMe3), in the gas", "what_changes": "the central atom, M", "about": "These values are gathered from the members' own records, and the series may have further members that aren't given here. A pair of members is compared in the methods that have both. The methods disagree on it if two put it in opposite orders, each by more than any stated margin, and it's otherwise too close to tell if one is within that margin. Signs are counted likewise. A percentage is null where the mean size is within the margin. Agreement between methods doesn't show that they're right.", "quantities": [{"quantity": "the threshold at 0 K of dissociative ionisation, in eV", "methods_and_checks": ["A threshold is the least energy that an electron has to bring for the parts at rest, with no barrier or resonance calculated, and a negative one means that the step gives out energy. Single points in PySCF, in a triple-zeta basis with diffuse functions (quadruple zeta for CCSD(T)), on ωB97X-D3(BJ) structures, with a shared spin–orbit shift and, unless the value is vertical, zero-point energy. A member may never have been made. Each ion has the lowest form that any start reached. Other isomers weren't searched for, and may lie lower. The check that follows covers only the members that are marked as within it. On 16 measured thresholds of dissociative ionisation (of halomethanes, three hydrides and three carbonyls), ωB97M-V is off by a mean of 0.25 eV (2.1%), which passes the limit of 3% that was set beforehand, as do its trends."], "members": [{"member": "e⁻ + RhCp(CO)(PMe3) → RhCp(PMe3)⁺ + CO + 2 e⁻", "ωB97M-V": 8.01, "PBE0-D3(BJ)": 8.26, "r²SCAN-D4": 8.49, "B2GP-PLYP-D3(BJ)": 8.59}, {"member": "e⁻ + IrCp(CO)(PMe3) → IrCp(PMe3)⁺ + CO + 2 e⁻", "ωB97M-V": 8.73, "PBE0-D3(BJ)": 9.03, "r²SCAN-D4": 9.2, "B2GP-PLYP-D3(BJ)": 9.21}], "agreement": {"margin": 0.05, "all methods": {"on_each_member's_sign": {"agree": 2, "disagree": 0}, "on_each_pair's_order": {"agree": 1, "disagree": 0}}, "PBE0-D3(BJ) against ωB97M-V": {"on_each_member's_sign": {"agree": 2, "disagree": 0}, "on_each_pair's_order": {"agree": 1, "disagree": 0}, "mean_difference": 0.275, "mean_absolute_difference_as_percent_of_the_mean_size": 3.3, "mean_absolute_difference_in_changes_between_members_as_percent_of_their_mean_size": 6.9}, "r²SCAN-D4 against ωB97M-V": {"on_each_member's_sign": {"agree": 2, "disagree": 0}, "on_each_pair's_order": {"agree": 1, "disagree": 0}, "mean_difference": 0.475, "mean_absolute_difference_as_percent_of_the_mean_size": 5.7, "mean_absolute_difference_in_changes_between_members_as_percent_of_their_mean_size": 1.4}, "B2GP-PLYP-D3(BJ) against ωB97M-V": {"on_each_member's_sign": {"agree": 2, "disagree": 0}, "on_each_pair's_order": {"agree": 1, "disagree": 0}, "mean_difference": 0.53, "mean_absolute_difference_as_percent_of_the_mean_size": 6.3, "mean_absolute_difference_in_changes_between_members_as_percent_of_their_mean_size": 13.9}}}, {"quantity": "the threshold at 0 K of dissociative attachment, with the electron on what remains, in eV", "methods_and_checks": ["A threshold is the least energy that an electron has to bring for the parts at rest, with no barrier or resonance calculated, and a negative one means that the step gives out energy. Single points in PySCF, in a triple-zeta basis with diffuse functions (quadruple zeta for CCSD(T)), on ωB97X-D3(BJ) structures, with a shared spin–orbit shift and, unless the value is vertical, zero-point energy. A member may never have been made. Each ion has the lowest form that any start reached. Other isomers weren't searched for, and may lie lower. Thresholds of attachment aren't checked against measurements."], "members": [{"member": "e⁻ + RhCp(CO)(PMe3) → RhCp(PMe3)⁻ + CO", "note": "ωB97M-V lies 0.36 eV outside the other functionals' range for this value, so the main value is unsure. In smaller compounds of transition metals where it did so, CCSD(T) usually lay towards the others.", "ωB97M-V": 1.64, "PBE0-D3(BJ)": 2.0, "r²SCAN-D4": 2.04, "B2GP-PLYP-D3(BJ)": 2.0}, {"member": "e⁻ + IrCp(CO)(PMe3) → IrCp(PMe3)⁻ + CO", "ωB97M-V": 2.32, "PBE0-D3(BJ)": 2.66, "r²SCAN-D4": 2.64, "B2GP-PLYP-D3(BJ)": 2.55}], "agreement": {"margin": 0.05, "all methods": {"on_each_member's_sign": {"agree": 2, "disagree": 0}, "on_each_pair's_order": {"agree": 1, "disagree": 0}}, "PBE0-D3(BJ) against ωB97M-V": {"on_each_member's_sign": {"agree": 2, "disagree": 0}, "on_each_pair's_order": {"agree": 1, "disagree": 0}, "mean_difference": 0.35, "mean_absolute_difference_as_percent_of_the_mean_size": 17.7, "mean_absolute_difference_in_changes_between_members_as_percent_of_their_mean_size": 2.9}, "r²SCAN-D4 against ωB97M-V": {"on_each_member's_sign": {"agree": 2, "disagree": 0}, "on_each_pair's_order": {"agree": 1, "disagree": 0}, "mean_difference": 0.36, "mean_absolute_difference_as_percent_of_the_mean_size": 18.2, "mean_absolute_difference_in_changes_between_members_as_percent_of_their_mean_size": 11.8}, "B2GP-PLYP-D3(BJ) against ωB97M-V": {"on_each_member's_sign": {"agree": 2, "disagree": 0}, "on_each_pair's_order": {"agree": 1, "disagree": 0}, "mean_difference": 0.295, "mean_absolute_difference_as_percent_of_the_mean_size": 14.9, "mean_absolute_difference_in_changes_between_members_as_percent_of_their_mean_size": 19.1}}}]}